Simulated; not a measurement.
{"formula": "La2ZnVO6", "space_group": "P2_1/c", "property": "band gap and magnetic moments under pressure", "method": {"name": "r²SCAN+U (U = 1 eV on V), from cells of slightly less and more volume with the shape and atoms relaxed, at 0 K", "program": "dft", "known_error": "In our tests of r²SCAN on nine mostly stiff crystals without moments, the gap's dE/d ln V was on average 1.0 eV from the measured one and its dE/dP 7 meV per GPa, though a soft crystal's error per GPa can be many times that, and those tests say nothing of a magnet's slopes."}, "notes": ["The remaining notes are on the crystal's structure and ground state.", "r²SCAN+U can choose the wrong magnetic order, or give one to a crystal that really has none.", "A U can give moments to a compound with one d electron that really has none, as it does the metal SrVO₃, and VO₂, whose ions really pair."], "values": {"gap_slope_with_pressure_meV_per_GPa": -8.8, "gap_slope_with_log_volume_eV": 1.41, "least_direct_gap_slope_with_log_volume_eV": 1.46, "log_moment_slope_with_log_volume": 0.43, "hydrostatic_bulk_modulus_GPa": 161}, "structure": {"cell": {"a": 5.573, "b": 5.636, "c": 9.528, "beta": 125.62}, "sites": [["La", "4e", 0.2385, 0.0376, 0.7495], ["Zn", "2a", 0, 0, 0], ["V", "2d", 0.5, 0, 0.5], ["O", "4e", 0.1792, 0.2063, 0.4587], ["O", "4e", 0.2502, 0.7199, 0.4561], ["O", "4e", 0.342, 0.015, 0.2651]], "relaxed_in": "r²SCAN+U (U = 1 eV on V)", "starting_structure": "a calculated one from the Alexandria database"}, "ground_state": {"method": "r²SCAN+U", "program": "dft", "energy_above_hull_meV_per_atom": 1, "band_gap_eV": 1.3, "magnetic_order": "antiferromagnetic"}, "notes_on_the_results": {"notes": ["With 2% less and more volume (steps of 0.02 in ln V), and the shape and atoms relaxed, in the same magnetic order, the pressure changes by +3.37 and −3.08 GPa, which is a bulk modulus of 161 GPa. Each 1% of volume changes a by 0.21%, b by 0.46% and c by 0.27%, and the angles too.", "The r²SCAN+U gap changes by −28 meV when squeezed and by +28 meV when stretched, so dE/d ln V is 1.41 eV and dE/dP is −8.8 meV per GPa.", "The least direct gap changes by −29 meV when squeezed and by +29 meV when stretched, so its dE/d ln V is 1.46 eV and its dE/dP is −9.0 meV per GPa.", "The integral of the spin density's size, which is 0.12 μB per atom, changes by −0.90% when squeezed and by +0.83% when stretched, so d ln m/d ln V is 0.43."]}, "run_times": {"this_property": ["r²SCAN+U relaxation in a fixed cell, 9 runs (40 atoms, 96 k-points, spin-polarised): from 2.1 min (3 steps) to 3.9 min (5 steps) on 16 vCPUs (AMD EPYC), summing to 26 min.", "r²SCAN+U single point with band energies, 3 runs (40 atoms, 96 k-points, bands at 55 k-points, spin-polarised): 87 s to 1.9 min each on 16 vCPUs (AMD EPYC), summing to 4.8 min.", "Together these used 8.2 vCPU-hours."]}}